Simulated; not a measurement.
{"formula": "La2Rh4ZnGa3", "space_group": "P-4m2", "property": "Bader charges", "method": {"name": "r²SCAN, with Bader's analysis of the density", "program": "our DFT code", "known_error": "In our tests on over 100 crystals, our DFT code's and VASP's mean charges of an element differed by 0.01 e in the median, and by about 0.3 e at most, in perchlorates, where our DFT code's match a calculation with all the electrons."}, "notes": ["Sites are numbered by element in the order of the structure's list, and are given only where an element's atoms differ by 0.05 e or more.", "A Bader charge is not an oxidation state: in a salt it's usually smaller, and in an alloy it also counts how the atoms share the space.", "Our own script averages the atoms' charges, and gives any maximum of the density on a bond between two like atoms of a non-metal or metalloid to those atoms.", "Electrons between the atoms, as in an electride, count as an atom's unless the density has a maximum there."], "values": {"mean_charges_e": {"La": 1.62, "Rh": -0.99, "Zn": 0.17, "Ga": 0.18}, "charges_of_unlike_sites_e": {"Rh1": -0.85, "Rh2": -0.84, "Rh3": -1.13}, "mean_basin_volumes_Å3": {"La": 21.2, "Rh": 21.4, "Zn": 14.5, "Ga": 15.0}}, "structure": {"cell": {"a": 4.318, "c": 10.054}, "sites": [["La", "2g", 0, 0.5, 0.2408], ["Rh", "1a", 0, 0, 0], ["Rh", "1b", 0.5, 0.5, 0], ["Rh", "2g", 0, 0.5, 0.6287], ["Zn", "1c", 0.5, 0.5, 0.5], ["Ga", "1d", 0, 0, 0.5], ["Ga", "2g", 0, 0.5, 0.8775]], "relaxed_in": "r²SCAN", "starting_structure": "a calculated one from the Alexandria database"}, "ground_state": {"method": "r²SCAN", "program": "our DFT code", "energy_above_hull_meV_per_atom": 11, "magnetic_order": "none"}, "run_times": {"this_property": ["Our DFT code, r²SCAN single point with Bader charges (10 atoms, 486 k-points): 47 s on 4 vCPUs (AMD EPYC)."]}}